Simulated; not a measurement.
{"formula": "Cs2ZnFe3F12", "space_group": "C2/m", "property": "electric field gradients and quadrupole couplings", "method": {"name": "r²SCAN+U (U = 2.5 eV on Fe)", "program": "dft", "known_error": "In our tests on 74 crystals, none a known magnet or with a U, 83 quadrupole couplings lay typically 10% from the measured ones, but small ones can be far off, and in four salts with nearly degenerate d orbitals Fe's Mössbauer splittings were mostly 1.6 to 3 times too large."}, "notes": ["The gradients are for atoms at rest. Vzz is the tensor's principal value of largest size. A coupling is the size of eQVzz/h, for the isotope's tabulated quadrupole moment Q (Stone, IAEA, INDC(NDS)-0833, 2021). A site's number counts its element's sites in the structure's order.", "The remaining notes are on the crystal's structure and ground state.", "In our tests on five chlorides and bromides, the gap in r²SCAN with a U was up to 1.5 eV too narrow. We have tested no fluoride, whose gap may be several eV too narrow.", "r²SCAN+U can choose the wrong magnetic order, or give one to a crystal that really has none.", "With a U, an order of the d orbitals can distort a crystal far more than it really does."], "caution": "Some of these results are doubtful; see the notes after them.", "structure": {"cell": {"a": 12.767, "b": 7.476, "c": 7.31, "beta": 124.74}, "sites": [["Cs", "4i", 0.3715, 0, 0.6242], ["Zn", "2a", 0, 0, 0], ["Fe", "2c", 0, 0, 0.5], ["Fe", "4e", 0.25, 0.25, 0], ["F", "4i", 0.0738, 0, 0.3242], ["F", "4i", 0.3069, 0, 0.045], ["F", "8j", 0.126, 0.1976, 0.063], ["F", "8j", 0.1272, 0.2104, 0.6876]], "relaxed_in": "r²SCAN+U (U = 2.5 eV on Fe)", "starting_structure": "a calculated one from the Alexandria database"}, "values": {"sites": {"Cs": {"Vzz_1e21_V_per_m2": -1.0, "asymmetry": 0.98, "isotope": "133Cs", "quadrupole_coupling_size_MHz": 0.083, "highest_NQR_line_MHz": 0.016}, "Zn": {"Vzz_1e21_V_per_m2": -2.58, "asymmetry": 0.39, "Vzz_axis": "towards a neighbouring F", "isotope": "67Zn", "quadrupole_coupling_size_MHz": 7.6, "highest_NQR_line_MHz": 2.22}, "Fe1": {"Vzz_1e21_V_per_m2": 15.4, "asymmetry": 0.21}, "Fe2": {"Vzz_1e21_V_per_m2": 3.98, "asymmetry": 0.37}, "F1": {"Vzz_1e21_V_per_m2": 7.22, "asymmetry": 0.46}, "F2": {"Vzz_1e21_V_per_m2": 9.4, "asymmetry": 0.25}, "F3": {"Vzz_1e21_V_per_m2": 8.09, "asymmetry": 0.38}, "F4": {"Vzz_1e21_V_per_m2": 7.33, "asymmetry": 0.38}}}, "ground_state": {"method": "r²SCAN+U", "program": "dft", "energy_above_hull_meV_per_atom": 2, "magnetic_order": "ferrimagnetic", "kind_of_order_is_decided_in_this_method": false}, "notes_on_the_results": {"notes": ["The gradients are those of the magnetic state, whose order, uneven filling of the orbitals or slight distortion can give a site a gradient or an asymmetry that the structure's symmetry forbids. Where it makes a site's atoms differ, the largest is given. Vzz runs from +3.85 to +3.98 at Fe2 and from +6.86 to +7.33 at F4. An NQR line leaves out the hyperfine field of that order, which would split it.", "Where the asymmetry is near 1, Vzz's sign and axis say little.", "The remaining notes are on the crystal's structure and ground state.", "The crystal's relaxation began in space group R-3m with 18 atoms in the primitive cell, and didn't keep that symmetry.", "The magnetic order is undecided, since the lowest states are too close to rank with confidence.", "The gap depends on the order: in r²SCAN+U and on the same k-points, another state, with opposed spins and no net moment, has a gap that is 0.05 eV wider.", "The electrons with a U may settle in several states, and this is the lowest that a search found in this cell."]}, "run_times": {"this_property": ["r²SCAN+U single point with electric field gradients (18 atoms, 144 k-points, spin-polarised): 64 s on 16 vCPUs (Intel Xeon)."]}}